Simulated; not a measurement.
{"formula": "Bi2GeS4", "space_group": "R-3m", "property": "point defect", "of": {"defect": "S vacancy", "site": ["S", "6c", 0, 0, 0.1294]}, "method": {"name": "DD-RSH-CAM supercell at one k-point, with the atoms held where r²SCAN+rVV10 left them after a search in PBEsol, and corrected for its size", "program": "VASP 6.6.1, with our DFT code for the band gap and the permittivities, and pydefect 0.10.1 for the correction", "known_error": "Seven anion vacancies' levels were 0.2 eV from measured ones on average."}, "notes": ["A shallow level's depth isn't the hybrid's own, since the model takes its mass and permittivity from the study in r²SCAN.", "The remaining notes are on the crystal's structure and ground state.", "The ground state's two gaps alone don't show whether spin–orbit coupling has inverted the bands.", "Without spin–orbit coupling, the gap in r²SCAN+rVV10 of a compound of Pb, Bi or Po can be far wider than the real one, as it is in PbTe and Bi₂Te₃.", "With spin–orbit coupling a gap in r²SCAN+rVV10 is usually too narrow, unless the bands are inverted, so it needn't be nearer the real one than the gap without."], "caution": "Some of these results are doubtful; see the notes after them.", "structure": {"cell": {"a": 3.959, "c": 37.547}, "sites": [["Bi", "6c", 0, 0, 0.4238], ["Ge", "3a", 0, 0, 0], ["S", "6c", 0, 0, 0.1294], ["S", "6c", 0, 0, 0.2936]], "relaxed_in": "r²SCAN+rVV10", "starting_structure": "a calculated one, made by putting other elements into a structure from the Materials Project or the Crystallography Open Database and relaxing it with the learned potential PET-OMat"}, "values": {"host_band_gap_eV": 1.07, "stable_charges": [2, 1, 0], "further_charges_may_be_stable": true, "transition_levels": [{"charges": "+2/+1", "above_valence_band_eV": 1.07, "below_conduction_band_eV": 0.0, "kind": "shallow donor"}, {"charges": "+1/0", "above_valence_band_eV": 1.07, "below_conduction_band_eV": 0.0, "kind": "shallow donor"}]}, "ground_state": {"method": "r²SCAN+rVV10", "program": "our DFT code", "energy_above_hull_meV_per_atom": 68, "magnetic_order": "none"}, "notes_on_the_results": {"notes": ["By its imaginary polar vibration the perfect crystal would distort at 0 K, and these numbers are for the undistorted form.", "Charges from +2 to 0 were calculated, in a supercell of 49 atoms whose images lie 10.5 Å apart. There, at one mean-value k-point, away from Γ, VASP relaxed eight defect structures with PBEsol, and then, with r²SCAN+rVV10, the best at each charge that the defect held. A relaxation stops, often at its first step in the second functional, once it is predicted to gain under 4 meV more in the first or 8 meV in the second, and that gain is counted. One that runs out of steps may have up to 50 meV left. The size correction (after Kumagai and Oba) uses a static permittivity taken as 14 to over 200 by axis. In our DFT code's perturbation theory with r²SCAN a polar vibration is imaginary, at 58i cm⁻¹, so the crystal has no static permittivity of its own, and that vibration is taken as real and very soft. Of two sites it is on the one that is lowest at a charge of +2, by 0.23 eV in PBEsol. Its other charges were started only there, and on another site its levels may differ.", "VASP then ran DD-RSH-CAM on three of the defect's structures and on the perfect cell, with the atoms held. Those are the states that were stable in r²SCAN or might become so, and the hybrid hasn't tested any other charge. The valence-band top is the perfect cell's highest level, moved by r²SCAN's step from its k-point to the true top, and the gap of 1.1 eV is DD-RSH-CAM's by our DFT code. These values leave out spin–orbit coupling, which narrows the ground state's gap by 0.45 eV. DD-RSH-CAM's share of exact exchange falls from 100% at short range to 7% at long range, which is the inverse of the crystal's electronic permittivity, and is half way between at 0.4 Å.", "As the Fermi level rises through the gap, the defect's charge goes from +2 to +1, then 0. (+2/+1) is shallow: no deeper state of its electron was found, and a hydrogen-like model with a calculated band mass of 0.26 free-electron masses binds it by under 0.01 eV. (+1/0) is shallow: no deeper state of its electron was found, and a hydrogen-like model with a calculated band mass of 0.26 free-electron masses binds it by under 0.01 eV. No negative state was found to be stable in the gap.", "Counting from the valence-band top, the study from r²SCAN+rVV10's energies, in HSE06's gap of 1.2 eV, has (+2/0) at 1.08 eV. That puts (+2/0) 0.15 eV below HSE06's conduction-band bottom.", "At a charge of +2, its 3 nearest Bi (at first 2.71 Å away) move about 0.05 Å outwards.", "No run was made at a negative charge, since the search stops where PBEsol shows no level of the defect's own for more electrons, so such a state isn't ruled out.", "The remaining notes are on the crystal's structure and ground state.", "Another structure of this formula, one built by analogy with a form of PbBi₂S₄, in space group Pnma, lies 9 meV per atom below the crystal."]}, "run_times": {"this_property": ["Our DFT code, r²SCAN DFPT permittivity and Born charges with their ground state (7 atoms, 128 k-points, 1,024-point k-mesh for the density and further k-points of its own for the field's response): 3.9 min on 4 vCPUs (Intel Xeon 6975P-C).", "Our DFT code, RPA@r²SCAN dielectric matrix at one q-point with its ground state (7 atoms, 4 k-points, 709 empty bands, 150 eV screening cutoff): 5 s on 16 vCPUs (AMD EPYC).", "Our DFT code, DD-RSH-CAM single point (7 atoms, 100 k-points): 28 s on 16 vCPUs (AMD EPYC).", "Our DFT code, DD-RSH-CAM's screened stand-in single point with band energies (7 atoms, 100 k-points, bands at 3 k-points): 71 s on 16 vCPUs (Intel Xeon).", "Our DFT code, r²SCAN single point, 2 runs (7 atoms): 4 s (256 k-points) and 6 s (64 k-points) on 4 vCPUs.", "Our DFT code, r²SCAN single point with band energies, 4 runs (7 atoms): from 4 s (64 k-points, bands at 11 k-points) to 10 s (64 k-points, bands at 14 k-points) on 4 vCPUs (Intel Xeon), summing to 29 s.", "Our DFT code, HSE06 single point with band energies (7 atoms, 100 k-points, bands at 3 k-points): 53 s on 16 vCPUs (AMD EPYC).", "Our DFT code, r²SCAN DFPT Γ-point phonons, permittivity and Born charges with their ground state (7 atoms, 128 k-points, 1,024-point k-mesh for the density and further k-points of its own for the field's response): 6 s on one H100 GPU.", "pydefect, finite-size charge corrections, 9 runs: 3 to 9 s each on 4 vCPUs, summing to 36 s.", "Its runs, timed or not, include those on the perfect crystal, and the semilocal search for the defect's structures."]}}